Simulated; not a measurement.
{"formula": "Ba3CaNp2O9", "space_group": "C2", "property": "electric field gradients and quadrupole couplings", "method": {"name": "r²SCAN+U (U = 1 eV on Np)", "program": "dft", "known_error": "In our tests on 74 crystals, none a known magnet or with a U, 83 quadrupole couplings lay typically 10% from the measured ones, but small ones can be far off, and in four salts with nearly degenerate d orbitals Fe's Mössbauer splittings were mostly 1.6 to 3 times too large."}, "notes": ["The gradients are for atoms at rest. Vzz is the tensor's principal value of largest size. A coupling is the size of eQVzz/h, for the isotope's tabulated quadrupole moment Q (Stone, IAEA, INDC(NDS)-0833, 2021). A site's number counts its element's sites in the structure's order.", "Spin–orbit coupling is left out, which can move the gradients at and beside Np. In our tests it moved some heavy elements' by next to nothing, and Bi's in Bi₂Se₃ by over half.", "The gradients are those of the magnetic state, whose order, uneven filling of the orbitals or slight distortion can give a site a gradient or an asymmetry that the structure's symmetry forbids. Where it makes a site's atoms differ, the largest is given. An NQR line leaves out the hyperfine field of that order, which would split it.", "The remaining notes are on the crystal's structure and ground state.", "The ground state's moments on neptunium are the spins alone, without the orbital moments that spin–orbit coupling brings. The real moments on neptunium, and their order, may be quite different, or they may vanish.", "With spin–orbit coupling a gap in r²SCAN+U is usually too narrow, so it needn't be nearer the real one than the gap without.", "r²SCAN+U can choose the wrong magnetic order, or give one to a crystal that really has none."], "caution": "Some of these results are doubtful; see the notes after them.", "structure": {"cell": {"a": 10.623, "b": 6.199, "c": 7.543, "beta": 90.06}, "sites": [["Ba", "2a", 0, 0, 0], ["Ba", "4c", 0.1635, 0.4856, 0.653], ["Ca", "2b", 0, 0.983, 0.5], ["Np", "4c", 0.1659, 0.4904, 0.1656], ["O", "2a", 0, 0.5636, 0], ["O", "4c", 0.0634, 0.2464, 0.3057], ["O", "4c", 0.1062, 0.718, 0.3405], ["O", "4c", 0.1741, 0.9285, 0.6834], ["O", "4c", 0.2243, 0.259, 0.9754]], "relaxed_in": "r²SCAN+U (U = 1 eV on Np)", "starting_structure": "a calculated one from the Alexandria database"}, "values": {"sites": {"Ba1": {"Vzz_1e21_V_per_m2": 6.22, "asymmetry": 0.44, "isotope": "137Ba", "quadrupole_coupling_size_MHz": 35.5, "highest_NQR_line_MHz": 18.3}, "Ba2": {"Vzz_1e21_V_per_m2": -8.04, "asymmetry": 0.31, "isotope": "137Ba", "quadrupole_coupling_size_MHz": 45.9, "highest_NQR_line_MHz": 23.3}, "Ca": {"Vzz_1e21_V_per_m2": 1.29, "asymmetry": 0.12, "isotope": "43Ca", "quadrupole_coupling_size_MHz": 1.27, "highest_NQR_line_MHz": 0.272}, "Np": {"Vzz_1e21_V_per_m2": null}, "O1": {"Vzz_1e21_V_per_m2": 1.73, "asymmetry": 0.59, "Vzz_axis": "at 16° to its shortest bond (to Np)", "isotope": "17O", "quadrupole_coupling_size_MHz": 1.07, "highest_NQR_line_MHz": 0.302}, "O2": {"Vzz_1e21_V_per_m2": -1.59, "asymmetry": 0.98, "isotope": "17O", "quadrupole_coupling_size_MHz": 0.985, "highest_NQR_line_MHz": 0.261}, "O3": {"Vzz_1e21_V_per_m2": 0.79, "asymmetry": 0.6, "Vzz_axis": "at 71° to its shortest bond (to Np)", "isotope": "17O", "quadrupole_coupling_size_MHz": 0.491, "highest_NQR_line_MHz": 0.139}, "O4": {"Vzz_1e21_V_per_m2": -0.51, "asymmetry": 0.72, "Vzz_axis": "at 17° to its shortest bond (to Np)", "isotope": "17O", "quadrupole_coupling_size_MHz": 0.317, "highest_NQR_line_MHz": 0.088}, "O5": {"Vzz_1e21_V_per_m2": -1.2, "asymmetry": 0.98, "isotope": "17O", "quadrupole_coupling_size_MHz": 0.74, "highest_NQR_line_MHz": 0.196}}}, "ground_state": {"method": "r²SCAN+U", "program": "dft", "energy_above_hull_meV_per_atom": 37, "magnetic_order": "antiferromagnetic"}, "notes_on_the_results": {"notes": ["In 10²¹ V/m², Vzz comes out as −9.11 (asymmetry 0.20) at Np. That isn't given as a value, since the f shell may be partly filled, and this calculation can't be relied on for which of its orbitals are filled.", "By Löwdin's projections, O1's p orbital along the axis of Vzz holds 1.54 electrons, and the two across it 1.65 each on average; O2's p orbital along the axis of Vzz holds 1.63 electrons, and the two across it 1.64 each on average; O5's p orbital along the axis of Vzz holds 1.65 electrons, and the two across it 1.59 each on average. These counts move charge from anions to cations, so they compare only between sites with like neighbours, and to about 0.03 electron. In our tests an imbalance of under 0.2 electron followed the gradient poorly.", "Where the asymmetry is near 1, Vzz's sign and axis say little.", "The remaining notes are on the crystal's structure and ground state.", "The crystal's relaxation began in space group P-3m1 with 15 atoms in the primitive cell, and didn't keep that symmetry.", "The electrons with a U may settle in several states, and this is the lowest that a search found in this cell. An order of f orbitals can distort a crystal far more here than it really does."]}, "run_times": {"this_property": ["r²SCAN+U single point with electric field gradients (30 atoms, 72 k-points, spin-polarised): 72 s on 16 vCPUs (Intel Xeon).", "r²SCAN+U single point (30 atoms, 72 k-points, spin-polarised): 1.7 min on 16 vCPUs (Intel Xeon).", "Together these used 47 vCPU-minutes."]}}